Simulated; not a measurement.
{"material": "amorphous Ge₃₅Sb₇Se₅₈", "family": "selector and phase-change alloys", "design": {"base": "Se", "second": "Ge", "second_percent": 35, "third": "Sb", "third_percent": 7, "fourth": null, "fourth_percent": 0}, "nominal_atomic_percent": {"Ge": 35.0, "Sb": 7.0, "Se": 58.0}, "method": "One cell of this glass, which learned potentials quenched from the melt and DFT then relaxed. One cell's values scatter about the glass's. The melts were cooled under a load, which was chosen to bring six trial glasses near their measured densities. So fast a quench leaves more disorder than a real glass has, and the composition may really crystallise or unmix. VASP then calculated the cells in r²SCAN+rVV10 at one k-point, without spin. A cell counts as relaxed if no force is over 0.15 eV/Å. A learned potential proposes how the ions follow a strain or a field, and directions in which it slides are pinned. That can leave one cell's modulus a fifth too high. The moduli are Voigt's averages, an upper bound. Neighbours are counted within 0.4 Å of the sum of their covalent radii but not across four-membered rings, and their means are over the atoms. The mean bond length averages each kind of bond's median. The formation energy is from the elements' crystals and molecules, whose runs had their own cutoff and k-meshes, with no correction. The electrons' responses are plain r²SCAN's. The spectrum is of independent electrons on a finer mesh, with the empty bands raised by HSE06's shift. Tauc's line is fitted where α is 100,000 to 400,000 per cm. The index is at 1550 nm, from that spectrum alone. The index leaves out the defects' absorption, below the Tauc gap or under 0.25 eV in r²SCAN. A nearly gapless cell's index can be a fifth from the others'.", "check_against_measurements": {"summary": "Against measurements on chalcogenide films and glasses, this method's mean error, and its root-mean-square error in a change, were: density 3% low and 4% (32 cases, and 1 with no value); Young's modulus 14% low and 20% (32 cases); index 7% high and 11% (18 cases); dielectric constant κ 4% high and 24% (8 cases, and 2 with no value); Tauc gap 22% low and 29% (27 cases). Over amorphous materials of all sorts, they were 1% high and 2% for 50 bond lengths, and 1% high and 13% for 53 coordination numbers. Between like materials the Tauc gap did no better than predicting no change. There were too few cases to judge dielectric constant κ. No formation energy or thermal conductivity was compared.", "properties": {"density": {"bar": "met", "least_change_taken_as_resolved": "10%"}, "Young's modulus": {"bar": "missed, with an error in a change of 20%, against a bar of 13% and 44% for predicting no change", "least_change_taken_as_resolved": "22%"}, "refractive index": {"bar": "missed, with an error in a change of 11%, against a bar of 3.5% and 22% for predicting no change", "least_change_taken_as_resolved": "13%"}, "mean bond length": {"bar": "missed, with an error in a change of 2.7% among films, against a bar of 2% and 22% for predicting no change", "least_change_taken_as_resolved": "4%"}, "mean coordination number": {"bar": "missed, with an error in a change of 13% (15% among films), against a bar of 10% and 69% for predicting no change", "least_change_taken_as_resolved": "17%"}}, "failed": {"Tauc gap, between like materials": "an error in a change of 29%, against a bar of 9% and 24% for predicting no change"}}, "atoms_in_the_cell": {"Ge": 35, "Sb": 6, "Se": 58}, "density_g_per_cm3": 4.681, "youngs_modulus_gpa": 24.882, "mean_coordination": 2.788, "mean_bond_length_angstrom": 2.458, "formation_energy_ev_per_atom": -0.172, "bulk_modulus_gpa": 19.315, "shear_modulus_gpa": 9.679, "failures": [], "structure_from_the_learned_potential": {"cubic_cell_side_angstrom": 14.02, "positions_angstrom": {"Ge": [[2.483, 2.568, 3.918], [2.27, 4.839, 11.679], [12.412, 8.394, 4.17], [8.025, 12.805, 6.063], [10.661, 0.11, 3.613], [10.194, 3.108, 3.745], [9.89, 7.722, 10.647], [11.022, 4.613, 8.899], [3.54, 11.366, 6.997], [6.889, 7.56, 1.202], [3.59, 1.0, 7.414], [6.573, 7.797, 9.249], [9.609, 6.633, 3.445], [5.469, 11.256, 0.15], [13.12, 13.785, 0.735], [10.511, 10.325, 10.364], [9.646, 0.536, 10.208], [7.713, 3.842, 1.191], [6.472, 12.773, 9.173], [0.64, 9.322, 6.883], [6.658, 1.188, 8.49], [3.542, 7.922, 13.017], [13.921, 3.317, 9.305], [7.353, 1.616, 12.031], [2.48, 6.486, 0.728], [1.737, 10.811, 13.978], [0.962, 5.523, 3.998], [9.765, 10.582, 3.511], [12.834, 10.474, 12.704], [1.433, 2.186, 0.245], [4.889, 5.303, 2.986], [13.368, 12.068, 5.367], [8.475, 4.198, 8.988], [11.073, 8.476, 0.46], [13.055, 6.87, 10.989]], "Sb": [[3.762, 7.653, 6.702], [6.344, 12.623, 3.031], [12.639, 0.299, 8.027], [4.675, 10.974, 10.284], [7.433, 5.401, 6.641], [2.703, 14.009, 1.093]], "Se": [[1.62, 4.923, 9.407], [5.908, 2.5, 10.398], [1.656, 1.704, 5.908], [4.748, 13.144, 6.103], [1.998, 8.307, 8.528], [4.481, 12.556, 12.436], [7.431, 10.756, 4.524], [9.077, 1.3, 8.026], [0.607, 13.481, 2.539], [0.866, 3.426, 2.356], [2.285, 9.521, 11.865], [5.101, 5.973, 8.201], [13.147, 1.871, 13.695], [9.596, 2.312, 11.805], [13.001, 9.603, 10.528], [12.642, 3.686, 7.335], [8.215, 11.525, 8.15], [6.595, 1.917, 0.228], [10.502, 10.767, 12.868], [5.464, 7.597, 3.109], [1.982, 10.614, 5.349], [8.029, 6.132, 10.557], [11.614, 13.293, 10.201], [4.139, 1.315, 2.805], [0.082, 12.524, 12.791], [8.606, 1.307, 3.866], [8.079, 7.819, 7.3], [13.764, 7.356, 5.852], [0.672, 1.092, 9.382], [13.828, 9.192, 0.346], [7.308, 5.71, 13.809], [13.206, 10.452, 3.432], [3.985, 4.664, 0.932], [7.522, 12.248, 0.716], [10.23, 8.63, 5.099], [11.016, 6.698, 12.596], [8.756, 8.921, 1.495], [2.6, 12.007, 9.103], [5.263, 9.728, 7.152], [5.683, 2.324, 6.695], [11.992, 6.686, 2.545], [6.746, 3.879, 3.367], [7.826, 13.291, 11.269], [4.203, 6.238, 11.494], [2.78, 2.629, 12.326], [12.28, 3.928, 10.916], [12.189, 1.844, 4.04], [10.078, 3.893, 1.473], [1.694, 7.459, 2.695], [11.495, 7.005, 8.881], [4.329, 11.135, 2.229], [12.915, 10.778, 7.431], [3.44, 4.684, 4.802], [0.729, 5.674, 13.313], [10.903, 13.182, 1.4], [10.122, 4.871, 5.327], [10.623, 12.481, 5.341], [5.8, 8.925, 13.331]]}}, "structure_relaxed_by_dft": {"cubic_cell_side_angstrom": 14.071, "positions_angstrom": {"Ge": [[2.339, 2.57, 3.851], [2.24, 4.678, 11.776], [12.512, 8.377, 4.203], [8.036, 12.773, 6.0], [10.477, 0.152, 3.938], [10.24, 3.156, 4.045], [9.967, 7.946, 10.705], [11.009, 4.668, 9.004], [3.513, 11.356, 6.922], [7.057, 7.557, 1.22], [3.46, 0.928, 7.36], [6.64, 7.958, 9.354], [9.736, 6.655, 3.342], [5.509, 11.136, 0.07], [12.702, 13.471, 0.463], [10.635, 10.517, 10.278], [9.594, 0.683, 10.301], [7.71, 3.773, 1.39], [6.379, 12.889, 9.246], [0.52, 9.22, 7.218], [6.564, 1.263, 8.597], [3.662, 7.754, 12.951], [13.874, 3.251, 9.364], [7.277, 1.608, 12.234], [2.5, 6.506, 0.681], [2.088, 10.864, 13.57], [0.88, 5.669, 3.88], [10.069, 10.726, 3.509], [13.149, 10.758, 12.511], [1.101, 2.03, 0.255], [4.862, 5.31, 3.003], [0.029, 12.191, 5.272], [8.471, 4.335, 9.196], [11.384, 8.752, 0.427], [13.207, 7.165, 11.026]], "Sb": [[4.011, 7.597, 6.636], [6.473, 12.598, 2.924], [12.578, 0.231, 7.949], [4.669, 10.844, 10.211], [7.71, 5.589, 6.78], [2.369, 13.925, 1.082]], "Se": [[1.615, 4.777, 9.506], [5.811, 2.459, 10.588], [1.539, 1.842, 5.928], [4.553, 13.189, 5.925], [2.231, 7.921, 8.415], [4.391, 12.383, 12.423], [7.546, 10.754, 4.419], [8.973, 1.45, 8.134], [0.249, 13.426, 2.394], [0.73, 3.405, 2.276], [2.473, 9.276, 11.607], [5.362, 6.016, 8.252], [12.941, 1.764, 13.712], [9.52, 2.318, 12.047], [13.084, 9.699, 10.359], [12.642, 3.815, 7.42], [8.16, 11.661, 8.206], [6.526, 1.89, 0.393], [10.792, 11.038, 12.772], [5.624, 7.566, 3.138], [1.925, 10.409, 5.398], [8.104, 6.351, 10.733], [11.62, 13.611, 10.31], [3.886, 1.157, 2.799], [0.658, 12.522, 12.34], [8.576, 1.517, 4.571], [8.237, 8.049, 7.482], [13.897, 7.245, 5.774], [0.603, 1.034, 9.282], [13.981, 9.42, 0.158], [7.416, 5.612, 13.974], [13.152, 10.507, 3.489], [3.986, 4.665, 0.94], [7.559, 12.142, 0.575], [10.302, 8.573, 5.06], [11.206, 6.992, 12.664], [8.931, 8.919, 1.4], [2.554, 11.848, 9.069], [5.337, 9.831, 7.111], [5.493, 2.405, 6.856], [12.143, 6.828, 2.381], [6.624, 3.802, 3.494], [7.806, 13.387, 11.314], [4.289, 5.921, 11.588], [2.644, 2.481, 12.52], [12.215, 3.832, 10.965], [12.176, 1.785, 4.229], [10.062, 3.708, 1.693], [1.774, 7.597, 2.611], [11.537, 7.07, 9.008], [4.398, 11.136, 2.151], [13.449, 11.862, 7.689], [3.339, 4.701, 4.772], [0.733, 5.667, 13.363], [10.36, 13.392, 1.785], [10.426, 5.099, 5.35], [10.562, 12.45, 5.546], [5.876, 8.79, 13.32]]}}, "run_times": ["melt and quench on a learned NEP in LAMMPS, and an anneal on PET-MAD-S 1.6, 6 runs (96 to 101 atoms): 908 to 1,240 s each on 4 vCPUs (AMD EPYC).", "r²SCAN+rVV10 relaxation in VASP, 6 runs (96 to 101 atoms): 387 to 2,186 s each on 16 vCPUs (AMD EPYC, Intel Xeon).", "r²SCAN response to a field in VASP, 4 runs (96 to 101 atoms): 1,468 to 3,303 s each on 16 vCPUs (AMD EPYC, Intel Xeon).", "r²SCAN+rVV10 force constants in VASP, 4 runs (96 to 101 atoms): 445 to 732 s each on 16 vCPUs (AMD EPYC, Intel Xeon).", "r²SCAN+rVV10 elastic constants in VASP, 6 runs (96 to 101 atoms): 848 to 1,422 s each on 16 vCPUs (AMD EPYC).", "HSE06 levels in VASP, 4 runs (96 to 101 atoms): 165 to 218 s each on 16 vCPUs (AMD EPYC).", "r²SCAN optical spectrum in VASP, 4 runs (96 to 101 atoms): 406 to 507 s each on 16 vCPUs (AMD EPYC)."]}